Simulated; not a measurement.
{"what": "Modifying a surface, as before an etch: added HBr, on a rearranged form of bare anatase TiO₂(001)", "coverage": "4 HBr molecules in the cell, which is 3.1 per nm², or 4/9 for each (1×1) cell of the unreconstructed face", "series": "The coverage changes, through 1, 2, 4, 7, 9 and 14 in the cell.", "method": "Plane-wave PAW DFT in our DFT code, with a smooth cutoff centred on 570 eV, a Γ-centred 2×2 mesh, a dipole correction, and Gaussian smearing of 0.02 eV, extrapolated to zero. Slabs and gases were relaxed in r²SCAN+rVV10. RPBE, rev-vdW-DF2 and HSE06 are single points on the r²SCAN+rVV10 structures and lattice, and of those only rev-vdW-DF2 has dispersion. The cell keeps the untreated lattice, so a modified layer can be strained. Energies have no zero-point, thermal or spin–orbit terms, and none is a barrier. Each slab's energy had a search for lower electronic states, spin-polarised ones included (a lighter one in HSE06). Each gas is the lowest of a few shapes, in each functional's own lowest spin, which needn't be the measured ground state.", "starting_surface": "Ti₃₆O₇₂, over 128.3 Å². The slab was cut from the bulk crystal, with 4 trilayers, of which the lowest 2 are held. Its back is bare and relaxed. This slab is the plain cut, which leaves out any reconstruction of the real clean face. An adsorbate can open its strained Ti–O–Ti bridges. All that, and any count in its name, describes the surface as it was first made. A further search with nothing added, on learned potentials and then in DFT, found a rearranged form, which is the start here. Its energy against the first, in eV a cell, is -0.79 in r²SCAN+rVV10, -2.06 in RPBE and -0.95 in rev-vdW-DF2. Back bonds broken: 8 Ti–O. New ones: 3 Ti–O. Atoms other than H, N, O, S and halogens that lie over 1.2 Å from the first places that they best match: 2 Ti (up to 2.6 Å). Its top, from which heights count, lies 1.7 Å above the first form's. A real surface needn't have this form.", "search": "Basin hopping with short anneals, on the learned potentials PET-MAD-XS and PET-MAD-S (1.6), which have no spin, tried 6,258 structures, with the added atoms on the surface, in its bonds and beneath it. From the lowest, 400 more were tried on another learned potential. The lowest from a search that began on the surface as it was first made was a start and a candidate too. The lowest structures at a neighbouring coverage (after a further search) and with other added elements were also tried here, first on a learned potential. The surface's own atoms could move, but none was added or lost. A structure didn't count if a molecule had come off (but for a hydride that hydrogen bonds hold), if two like added atoms had bonded, if one lay among the held atoms, or if it stood over 6 Å above the starting top. DFT calculated 23 of them and relaxed 20, with PET-MAD-S choosing the optimiser's steps. The lowest in this cell needn't be the real surface's form, nor one that it can reach.", "known_errors": "This surface's values haven't been checked against measurements. On elemental metals, r²SCAN+rVV10 overbound 14 measured adatoms by a mean 12% of their bonds (0.41 eV), and RPBE erred by 5%. Against nine measured enthalpies of reactions among main-group gases, the bare electronic energies were off by a mean 2% (0.16 eV) in r²SCAN+rVV10, 8% in RPBE, 5% in rev-vdW-DF2 and 2% in HSE06. Against four of tungsten's fluorides, which also lack spin–orbit coupling, r²SCAN+rVV10 overbound by a mean 7% (0.9 eV). Removal energies haven't been checked against measurements, and aren't etch rates. They can jump by several eV between coverages, with how well the hole heals. Of about 1,600 whose remaining atoms another calculation also reached, a fifth were over 10% lower with the rest in its lowest known form. RPBE's removal energies can be far below the others'. In one test each on Si, TiN and HfO₂, relaxing the slabs in RPBE at its own volume raised them by 1, 5 and 19% (up to 0.65 eV), which closed under a fifth of that difference. A second search, twice as hard and from another seed, ended over 0.05 eV a cell above or below the first in 3 of 78 plain overlayers, and in 33 of 76 rebuilt layers. Those 33 differed by a median 3% of the mean reaction energy (0.04 eV), and four by over 10%. On the same structures and one k-point, VASP differed from our DFT code by a mean 0.7% in both 173 reaction energies (0.01 eV) and 100 removal energies (0.03 eV). Lower structures can still have been missed. A rebuilt layer's shift of levels depends on the structure that its search ended in, which all the methods share. In 76 such layers a second search moved it by a mean 22% (0.24 eV) in r²SCAN+rVV10, and by up to 2 eV, with a change of sign. It moved 78 plain overlayers' shifts by a mean 4%, and seven of those by 0.05 to 0.5 eV.", "lowest_structure_in_r²SCAN+rVV10": "Back bonds broken in the cell: 4. Added atoms that lie beneath a neighbour, other than H on N, O or a halogen: 0. Atoms other than H, N, O, S and halogens that lie over 1.2 Å from the starting places that they best match: 2 Ti (up to 2.4 Å). Still whole: 0 of the 4 HBr. New bonds among the surface's own atoms: 6 Ti–O. These changes count from the rearranged start. Of the back bonds of the surface as it was first made it breaks fewer (3), so some may only undo that rearrangement. Formed, and still on the surface: 1 H₂O (1 bonded to an atom of the surface).", "reaction_energies_eV (negative is downhill)": [{"reaction": "HBr(g) → HBr(surface, split or whole)", "mean_from_the_starting_surface": {"r²SCAN+rVV10": -1.77, "RPBE": -0.72, "rev-vdW-DF2": -1.48, "HSE06": -1.38}, "methods_on_its_sign": "they agree", "mean_from_2_to_4_in_the_cell": {"r²SCAN+rVV10": -1.57, "RPBE": 0.32, "rev-vdW-DF2": -1.15, "HSE06": -0.7}}], "taking_off_an_atom": {"about": "The energy to take one atom of the surface into the gas, alone or with ligands from within 5 Å. PET-MAD-S ranked up to 12 unlike atoms that have enough within that reach, mostly with only their own and the nearest others, and DFT relaxed what the easiest of those left behind. That had no further search, so each value is an upper bound on its reaction's energy in this cell. A lone atom was taken from a modified site. Bonds and moves are net changes, since a like atom can drop into the hole. Only these products were tried.", "from_this_surface": [{"leaves_as": "H₂O(g)", "its_unpaired_electrons_in_r²SCAN+rVV10": 0, "energy_eV": {"r²SCAN+rVV10": 1.17, "RPBE": 0.36, "rev-vdW-DF2": 0.98, "HSE06": 0.86}, "methods_on_the_sign": "they agree", "bonds_cut": {"Ti–O": 1}, "its_ligands": "It had 2 of its 2 ligands already.", "atoms_tried": 9, "largest_move_of_the_rest_Å": 0.34}]}, "the_modified_layer": {"about": "All in r²SCAN+rVV10, as means over each group. For the surface's own atoms, two numbers are the values before and after the modification. Bonds are judged by distance. A back bond joins two of the starting surface's atoms, other than H and terminal groups, and counts as broken once it's 25% longer or another atom has gone into it. ICOHP (more negative for a stronger covalent bond, and not a bond energy) and the bond order ICOBI come from our DFT code's own, still provisional projection, and compare only between bonds of the same elements. Bader's charges are left out where their basins are in doubt. Löwdin's depend on the projection, and show only trends.", "added_atoms": [{"atoms": "3 Br, bonded to 1 Ti", "height_over_those_Å": 2.37, "Bader_charge_e": -0.54, "Löwdin_charge_e": -0.3, "Br–Ti": {"length_Å": 2.448, "ICOHP_eV": -3.69, "ICOBI": 0.83}}, {"atoms": "1 Br, bonded to 2 Ti", "height_over_those_Å": 1.61, "Bader_charge_e": -0.57, "Löwdin_charge_e": -0.29, "Br–Ti": {"length_Å": 2.666, "range_Å": [2.45, 2.88], "ICOHP_eV": -2.52, "ICOBI": 0.49}}, {"atoms": "4 H, bonded to 1 O", "height_over_those_Å": 0.26, "Bader_charge_e": 0.62, "Löwdin_charge_e": 0.39, "H–O": {"length_Å": 0.983, "ICOHP_eV": -9.03, "ICOBI": 0.71}}], "lowest_and_highest_added_atom_over_the_starting_top_Å": [-0.63, 0.34], "mean_distance_to_the_nearest_like_added_atom_Å": {"H": 2.67, "Br": 4.14}, "the_surface's_atoms": [{"atoms": "2 O, bonded to 1 H of the added atoms", "rise_Å": -0.01, "Bader_charge_e": [-1.11, -1.15], "change_of_Löwdin_charge_e": 0.02, "back_bonds_an_atom": {"before": 2.0, "kept": 1.0, "broken": 1.0}, "kept_back_bonds": {"to": "Ti", "length_Å": [1.843, 1.769], "ICOHP_eV": [-5.75, -6.86], "ICOBI": [0.944, 1.16]}}, {"atoms": "1 O, bonded to 2 H of the added atoms", "rise_Å": 1.27, "Bader_charge_e": [-1.11, -1.23], "change_of_Löwdin_charge_e": 0.05, "back_bonds_an_atom": {"before": 2.0, "kept": 1.0, "broken": 1.0}, "kept_back_bonds": {"to": "Ti", "length_Å": [2.277, 2.128], "ICOHP_eV": [-2.31, -2.73], "ICOBI": [0.351, 0.381]}}, {"atoms": "5 Ti, bonded to 1 Br of the added atoms", "rise_Å": -0.26, "Bader_charge_e": [2.29, 2.26], "change_of_Löwdin_charge_e": -0.09, "back_bonds_an_atom": {"before": 4.6, "kept": 4.0, "broken": 0.6, "new": {"O": 0.4}}, "kept_back_bonds": {"to": "O", "length_Å": [1.924, 1.917], "ICOHP_eV": [-4.8, -4.74], "ICOBI": [0.77, 0.734]}}], "broken_back_bonds_in_the_cell": 4}, "levels_eV": {"about": "The edges are the highest filled and lowest empty levels on the mesh, from the vacuum over the top face. The whole slab's are often states of its untreated back, so the upper half's take only levels with a third or more of their weight above about the starting slab's middle, and can jump by 1 eV or more as a level crosses that share. They are a thin slab's, which may be surface states, and aren't the bulk's ionisation energy or electron affinity.", "edges": {"r²SCAN+rVV10": {"before": {"whole_slab": [-7.1, -4.71], "upper_half": [-7.31, -4.43]}, "after": {"whole_slab": [-7.7, -5.62], "upper_half": [-7.7, -5.62]}}, "HSE06": {"before": {"whole_slab": [-7.83, -4.29], "upper_half": [-8.03, -4.0]}, "after": {"whole_slab": [-8.21, -5.26], "upper_half": [-8.21, -5.26]}}}, "rise_of_the_vacuum_level_over_the_held_atoms'_potential": {"r²SCAN+rVV10": 0.85, "RPBE": 0.82, "rev-vdW-DF2": 0.72, "HSE06": 0.89}}, "other_structures": {"others_that_r²SCAN+rVV10_relaxed_to_within_0.01_to_0.2_eV_a_cell": 6, "some_with_other_sites_or_bonds (which needn't be the next lowest)": [{"r²SCAN+rVV10_energy_above_this_one_eV_a_cell": 1.38, "added_atoms": "4 H bonded to 1 O; 2 Br bonded to 1 Ti; 2 Br bonded to 2 Ti. Broken bonds of the surface's own: 0."}]}, "structure": {"about": "Relaxed in r²SCAN+rVV10, in Cartesian Å, and without its 81 deepest atoms.", "cell": [[11.325, 0.0, 0.0], [0.0, 11.325, 0.0], [0.0, 0.0, 28.0]], "added": ["Br 11.23 9.62 12.19", "Br 7.54 2.15 12.07", "Br 3.98 9.77 12.00", "H 0.61 0.39 11.92", "H 1.77 1.42 11.65", "H 7.59 4.21 11.60", "H 3.85 0.50 11.58", "Br 11.18 4.06 11.21"], "others": ["O 0.80 1.31 11.63", "O 3.56 1.39 11.27", "O 7.55 5.10 11.20", "O 7.50 7.71 10.24", "O 3.82 3.96 10.24", "O 3.71 7.33 10.11", "O 7.57 11.11 10.10", "O 0.07 7.50 10.04", "Ti 0.00 9.36 9.73", "Ti 7.55 1.48 9.73", "Ti 3.78 2.26 9.72", "Ti 7.54 6.01 9.71", "Ti 3.75 9.01 9.70", "Ti 0.00 1.64 9.68", "O 11.24 11.26 9.63", "Ti 11.30 5.85 9.53", "Ti 7.54 9.36 9.48", "Ti 3.78 5.60 9.46", "O 9.41 1.95 9.33", "O 5.68 1.89 9.32", "O 1.92 9.45 9.31", "O 1.87 2.05 9.24", "O 5.60 9.40 9.23", "O 9.45 9.31 9.21", "O 9.41 5.72 9.21", "O 5.68 5.69 9.20", "O 1.86 5.56 9.18"]}, "run_times": ["r²SCAN+rVV10 relaxation of the starting surface in our DFT code, with other functionals' single points, 2 runs (108 atoms): 575 to 1,186 s each on 16 vCPUs (AMD EPYC, AMD EPYC 9755).", "r²SCAN+rVV10 relaxations of a gas in our DFT code, with other functionals' single points, 2 runs (2 to 3 atoms): 320 to 800 s each on 8 vCPUs (AMD EPYC).", "relaxations with the treatment undone, on the learned potential PET-MAD-S (1.6): 53 s on 16 vCPUs (AMD EPYC 9755).", "HSE06 single points in our DFT code, from r²SCAN+rVV10's states, 2 runs (108 to 116 atoms): 47 to 88 s each on one H100.", "basin hopping on the learned potentials PET-MAD-XS and PET-MAD-S (1.6), 3 runs (116 atoms): 1,475 to 2,741 s each on 16 vCPUs (AMD EPYC, Intel Xeon).", "random changes to structures, with no calculation, 2 runs: 8 to 10 s each on 4 vCPUs (Intel Xeon).", "relaxations with a learned potential, and not DFT, 4 runs (116 atoms): 3 to 15 s each on one shared H100.", "r²SCAN+rVV10 relaxations of a coverage's candidates in our DFT code, with other functionals' single points, 3 runs (116 atoms): 1,192 to 5,836 s each on 16 vCPUs (AMD EPYC 9755).", "r²SCAN+rVV10 relaxations of the surfaces that products leave behind, in our DFT code, with other functionals' single points (113 atoms): 1,353 s on 16 vCPUs (AMD EPYC 9755)."]}